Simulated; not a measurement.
{"formula": "Bi4Ti3O12", "space_group": "Aea2", "property": "a calculation that gave no result", "of": {"calculation": "a search for hops in a learned potential", "settings": {"ion": "O", "by": "vacancy"}}, "method": {"name": "a search for hops in a learned potential, for the crystal as relaxed in r²SCAN", "program": "UPET 0.3.1, and the DFT code"}, "notes": ["The remaining notes are on the crystal's structure and ground state.", "With spin–orbit coupling a gap in r²SCAN is usually too narrow, so it needn't be nearer the real one than the gap without."], "caution": "The crystal's structure or ground state is in some doubt; see the notes after the results.", "structure": {"cell": {"a": 5.424, "b": 33.015, "c": 5.476}, "sites": [["Bi", "8b", 0.0005, 0.0662, 0], ["Bi", "8b", 0.0231, 0.2114, 0.0206], ["Ti", "4a", 0, 0, 0.4551], ["Ti", "8b", 0.0019, 0.3723, 0.9496], ["O", "8b", 0.0579, 0.1801, 0.4411], ["O", "8b", 0.0703, 0.4416, 0.9041], ["O", "8b", 0.2059, 0.3766, 0.6389], ["O", "8b", 0.2272, 0.11, 0.701], ["O", "8b", 0.2393, 0.2501, 0.7439], ["O", "8b", 0.2453, 0.0092, 0.1688]], "relaxed_in": "r²SCAN", "starting_structure": "a calculated one from the Materials Project"}, "ground_state": {"method": "r²SCAN", "program": "dft", "energy_above_hull_meV_per_atom": 0, "magnetic_order": "none"}, "notes_on_the_results": {"notes": ["No barrier is given for O by vacancies, since the search in the learned potential failed to reach the saddle of a hop that may decide the barrier, and a second search, in PET-OMat, gave no sound path either. So DFT had no sound path to calculate. The search ran in the learned potential PET-MAD, in a supercell of 76 atoms that repeats every 7.7 Å, with the crystal's lattice held. The vacancy and its saddles were then relaxed again in a cell of 304 atoms (15.4 Å), whose energies are given. The potential has no notion of charge. In PET-MAD the perfect supercell is slightly unstable: relaxed from small random shifts, its atoms end up to 0.30 Å from their sites, and its energy falls by 0.7 meV per atom, or 0.05 eV in all. The hops are those of the distorted supercell, with one of each kind standing for the rest. The vacancy is lowest at O5. It is 0.01 eV higher at O6; 0.07 eV higher when split, with one O between two empty sites, O2 and O6, that lie 2.80 Å apart (that O has 1 Ti at 1.87 Å and 2 Bi at 2.31 to 2.42 Å); 0.10 eV higher when spread out, with 2 O atoms off their sites in place of 3, whose sites span 4.81 Å; and 0.11 eV higher when split, with one O between two empty sites, O2 and O6, that lie 2.80 Å apart (that O has 1 Ti at 1.89 Å and 2 Bi at 2.30 to 2.38 Å). A plain vacancy at O2 or O3 isn't stable. Energies are counted from the vacancy's lowest form. The vacancy's lowest hops are one from the split form on O2/O6 to the spread-out form on O2/O6/O6, in which 4 atoms move together, by 2.75, 1.71, 1.28 and 0.80 Å, with its saddle at 0.22 eV (0.42 in the smaller cell); one from the split form on O2/O6 to the split form on O2/O6, in which 3 atoms move together, by 2.69, 2.25 and 0.93 Å, at 0.24 eV; one from O6 to the split form on O2/O6, in which 2 atoms move together, by 2.75 and 0.93 Å, at 0.25 eV (0.43 in the smaller cell); one from the split form on O2/O6 to the spread-out form on O2/O6/O6, in which 4 atoms move together, by 2.84, 1.28, 0.93 and 0.80 Å, at 0.26 eV; one from O6 to O6, in which 2 atoms move together, by 2.84 and 2.69 Å, at 0.27 eV. Of 80 candidate hops, 38 were followed to a saddle. As the potential relaxes them, without DFT, the hops that it followed to a saddle cross the crystal along c at 0.24 eV, which is at best an upper limit. That figure doesn't count as a value. Halfway along, and roughly relaxed by the potential in the smaller cell, 2 hops whose saddles weren't reached lie at 0.18 eV and 0.24 eV. The search broke down there, so that is no result. Every barrier, place, length and energy here, but the perfect crystal's, comes from structures that the learned potential relaxed and DFT didn't. Fixed settings of the search for hops, unless a run says otherwise: BFGS relaxes the defect's forms to 0.015 eV/Å or for 150 steps, whichever comes first. A band starts with 5 to 9 images between its ends, and has springs of 1 eV/Å² and the improved tangent. FIRE moves it to 0.3 eV/Å or for 25 steps, and then, with its top image climbing and looser limits for the others, to 0.04 eV/Å or for 80 steps. A band that passes a resting place is split there. A top image that hasn't settled is then moved on its own, by BFGS. A hop is given up if its ends relax to other places, if over 0.12 eV/Å is left on its top image, or if an atom jumps over 2.2 Å between images. In a larger cell BFGS relaxes each form and saddle to 0.01 eV/Å or for 110 steps, with a saddle kept from moving along its band. Any band still running 120 minutes into the search is stopped, and so is any relaxation at 180 minutes. Within one search, any second potential only recalculates the energies, with no atom moved, and its figures aren't given here.", "In hindsight, the atoms don't move in step in the hops whose moves are 2.75, 1.71, 1.28 and 0.80 Å; and 2.69, 2.25 and 0.93 Å; and 2.75 and 0.93 Å, though they're said to move together. At the top of each path, at least one of them has under a third of the fastest one's pace, for the length of its move.", "The remaining notes are on the crystal's structure and ground state.", "The ground state's band edges weren't searched for again with spin–orbit coupling, so its gap with that may be too wide.", "Without spin–orbit coupling, a wide gap in r²SCAN of an oxide of Bi is typically within about 10% of the measured edge of absorption."]}, "run_times": {"this_calculation": ["The learned potential PET-MAD, relaxations and nudged elastic bands for a vacancy's hops (75 atoms, at least 38 paths, minima and saddles relaxed again with 303 atoms): 2.2 h on 16 vCPUs (Intel Xeon).", "The learned potential PET-OMat, relaxations and nudged elastic bands for a vacancy's hops (75 atoms, at least 19 paths, minima and saddles relaxed again with 303 atoms): 45 min on 16 vCPUs (AMD EPYC).", "Together these used 47 vCPU-hours."]}}